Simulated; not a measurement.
{"formula": "C6H6F4N4O8", "space_group": "P2_1/c", "property": "relaxed structure and formation energy", "method": {"name": "r²SCAN+rVV10", "program": "dft", "known_error": "On molecular and organic crystals with hydrogen in our tests, none with a Hubbard U, it put 14 formation energies 0.1 eV per atom below their measured enthalpies, and made volumes 5% too small, on average. Its competing phases and elements may have used any of our builds. Put on one zero, their energies agreed within 0.13 meV per atom in nine of ten, but about one magnetic run in fifty ended in another state."}, "notes": ["The hull is built from a list of measured and predicted phases of these elements, in the same method. Most of those were relaxed by a learned potential and then loosely by DFT, which in a few left the potential's cell as it was.", "The formation energy leaves out zero-point energy, which matters with so much hydrogen, and in our tests those of compounds rich in N–H bonds lay 0.06 to 0.19 eV per atom below their measured enthalpies.", "The cohesive energy is relative to free atoms, and not to free molecules.", "An organic compound can lie far above the hull and still keep, since its bonds change only over high barriers.", "The groups are judged by their atoms' distances, and leave out bonds to metals.", "A label such as C1 counts that element's sites, in the structure's order.", "The formation energy is relative to graphite, H₂ molecules, O₂ molecules, N₂ molecules and F₂ molecules.", "Our list of phases has no other structure of this formula, so none was compared.", "In a crystal of molecules, the gap in r²SCAN+rVV10 was typically 35 to 45% narrower than by G₀W₀ in our tests."], "structure": {"cell": {"a": 4.875, "b": 13.029, "c": 8.93, "beta": 105.24}, "sites": [["C", "4e", 0.0045, 0.0332, 0.2132], ["C", "4e", 0.1125, 0.0212, 0.0707], ["C", "4e", 0.1739, 0.1125, 0.4539], ["H", "4e", 0.0603, 0.0412, 0.7518], ["H", "4e", 0.172, 0.5874, 0.309], ["H", "4e", 0.3953, 0.6574, 0.9857], ["O", "4e", 0.0588, 0.6107, 0.0233], ["O", "4e", 0.2418, 0.0723, 0.3306], ["O", "4e", 0.2296, 0.2021, 0.7397], ["O", "4e", 0.3439, 0.7503, 0.7602], ["N", "4e", 0.4198, 0.1544, 0.5481], ["N", "4e", 0.4323, 0.2058, 0.685], ["F", "4e", 0.2043, 0.1128, 0.029], ["F", "4e", 0.3399, 0.544, 0.6007]], "relaxed_in": "r²SCAN+rVV10", "before_relaxation": {"source": "a measured one from the Crystallography Open Database", "space_group": "P2_1/c", "cell": {"a": 4.968, "b": 13.648, "c": 9.016, "beta": 105.78}, "sites": [["C", "4e", 0.0012, 0.0366, 0.209], ["C", "4e", 0.1076, 0.0212, 0.0701], ["C", "4e", 0.1682, 0.1137, 0.4468], ["H", "4e", 0.0611, 0.0248, 0.7576], ["H", "4e", 0.1537, 0.5825, 0.3138], ["H", "4e", 0.4363, 0.6447, 0.9882], ["O", "4e", 0.0556, 0.6118, 0.0299], ["O", "4e", 0.2339, 0.0753, 0.3253], ["O", "4e", 0.234, 0.1985, 0.7311], ["O", "4e", 0.3577, 0.7475, 0.7752], ["N", "4e", 0.4123, 0.1524, 0.5393], ["N", "4e", 0.4269, 0.2033, 0.6746], ["F", "4e", 0.1988, 0.1068, 0.0254], ["F", "4e", 0.3311, 0.5392, 0.6044]]}}, "values": {"formation_energy_eV_per_atom": -0.699, "energy_above_hull_meV_per_atom": 453, "cohesive_energy_eV_per_atom": 4.48, "band_gap_eV": 4.38, "gap_is_direct": false, "least_direct_gap_eV": 4.39, "density_g_per_cm3": 2.05, "volume_Å3_per_atom": 9.77, "magnetic_order": "none", "covalent_groups_of_non_metals_per_formula_unit": {"C6H6F4N4O8": 1}, "dimensions_of_bonding": 0, "is_polar": false, "nearest_neighbours_Å": {"H–N": 1.02, "C–H": 1.09, "C–O": 1.2, "O–N": 1.21, "C–F": 1.36}, "neighbours": {"C1": "2 H at 1.09 Å (111° apart), 1 O at 1.43 Å and 1 C at 1.51 Å (O–C–C 105°)", "C2": "2 F at 1.36 and 1.37 Å (107° apart) and 2 C at 1.51 and 1.54 Å", "C3": "2 O at 1.20 and 1.34 Å and 1 N at 1.38 Å", "H1 and H2": "1 C at 1.09 Å", "H3": "1 N at 1.02 Å, facing 1 O at 1.86 Å (N–H···O 158°)", "O1": "1 C at 1.20 Å", "O2": "2 C at 1.34 and 1.43 Å (114° apart)", "O3 and O4": "1 N at 1.21 to 1.22 Å", "N1": "1 H at 1.02 Å, 1 N at 1.38 Å and 1 C at 1.38 Å (N–N–C 124°)", "N2": "2 O at 1.21 and 1.22 Å (127° apart) and 1 N at 1.38 Å", "F1 and F2": "1 C at 1.36 to 1.37 Å"}, "lowest_mixture_of_other_formulas": [{"formula": "CO2", "space_group": "Pa-3", "share_of_atoms": 0.429, "formation_energy_eV_per_atom": -1.384, "structure_is_from": "the Materials Project"}, {"formula": "NH4(HF)3F", "space_group": "R3c", "share_of_atoms": 0.367, "formation_energy_eV_per_atom": -1.365, "structure_is_from": "the Materials Project"}, {"formula": "N2", "space_group": "P4_2/mnm", "share_of_atoms": 0.112, "formation_energy_eV_per_atom": -0.047, "structure_is_from": "the Materials Project"}, {"formula": "C", "share_of_atoms": 0.066}, {"formula": "CF4", "space_group": "C2/c", "share_of_atoms": 0.025, "formation_energy_eV_per_atom": -2.036, "structure_is_from": "the Materials Project"}], "energy_above_that_mixture_meV_per_atom": 453}, "measured": ["Measured at an unlisted temperature: a = 4.968 Å, b = 13.648 Å, c = 9.016 Å and β = 105.78° (Dharavath and Ghule, RSC Adv., 2016; COD 7223860). The relaxed volume is 7.0% smaller. In the measured cell, the relaxed fractional coordinates put every atom but H within 0.14 Å of its measured place, and every H within 0.27 Å. A measured place of H is often rough, above all where it was found with X-rays, which hardly see H and put it too near the atom that it is bonded to.", "Measured: volume 10.50 Å³/atom (293 K, diffraction)."], "notes_on_the_results": {"notes": ["DFT reaches this structure both by itself and after a learned potential has taken the relaxation's first steps. No distortion of lower symmetry was looked for, except any that an order of spins or orbitals brings, so the crystal may be unstable against one.", "Its volume ends 7% smaller than in the measured structure from which it began. The calculation leaves out thermal and zero-point expansion.", "The strongest bonds, judged by their lengths, form separate C₆H₆O₈N₄F₄ groups, and the shortest contact between those is H–O at 1.86 Å. Between atoms other than H it is N–F at 2.82 Å.", "The relaxed crystal is itself among the listed phases, and the Materials Project or the COD lists a sample in its space group.", "No moments survive from a start with parallel spins.", "The band gap is indirect, from the zone-boundary point k = (0, 0.5, 0) to the zone-boundary point k = (0.5, 0.5, 0). The least direct gap lies at Γ. Here k is in the reciprocal axes of the conventional cell."]}, "run_times": {"relaxation_and_ground_state": ["The learned potential PET-MAD, first guess at the structure, which DFT may not use (56 atoms): 48 s on 4 vCPUs (AMD EPYC).", "r²SCAN+rVV10 single point, 2 runs (56 atoms, 16 k-points, spin-polarised): 11 to 13 s each on 16 vCPUs (AMD EPYC).", "r²SCAN+rVV10 relaxation, 4 runs (56 atoms): from 15 s (12 k-points, 10 steps) to 41 s (16 k-points, 16 steps) on 16 vCPUs (AMD EPYC), summing to 95 s.", "r²SCAN+rVV10 single point with band energies, 2 runs (56 atoms, 16 k-points): 16 s (bands at 31 k-points) and 24 s (bands at 67 k-points) on 16 vCPUs (AMD EPYC).", "Together these used 46 vCPU-minutes."]}}